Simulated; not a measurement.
{"step": "POF3* → PF2O* + F*", "face": "Pt(111)", "about": "Part of a network of reactions for the thermal atomic layer deposition of Pt on itself. The slab was cut from the crystal at rev-vdW-DF2's lattice (a = 3.954 Å), and is 6.8 Å thick, with its lowest 50% of atoms held. In rev-vdW-DF2's tests of this slab with Cl, CO and an adatom, a finer k-mesh than the energies' moved an energy of adsorption by up to 0.02 eV (1.5%), a wider cell (where the site was the same) by 0.03 eV (1.7%), and more held layers by 0.04 eV (2.7%), where the percentages are of those energies' mean size.", "method": "Plane-wave PAW DFT in our DFT code. rev-vdW-DF2 made the structures and vibrations, from starts that learned potentials proposed, and r²SCAN+rVV10, optB88-vdW and RPBE are single points on those structures. optB88-vdW is close kin to rev-vdW-DF2, so their agreement shows little, and RPBE has no dispersion, so it binds large fragments too weakly. A star marks what is adsorbed. Each fragment is alone in its cell on a clean face, where a film that grows is crowded and rough. Energies are electronic, with no zero-point energy unless they say so. The slab is Pt76, with its lowest 38 atoms held, in a cell of 1.29 nm² by 25 Å, with a dipole correction. Its k-mesh is 2×2 shifted for structures and 3×3 shifted for energies, which are extrapolated from a Gaussian smearing of 0.2 eV. Each energy had a search for lower electronic states. rev-vdW-DF2's also tested for a magnet, and the other methods have spin only where it found one. Wavenumbers are with the slab held still, so by the reduced mass the stretch of a bond to one of its atoms is too low, by up to about half where that atom is much the lighter. Reactants and products are each at their lowest found, and apart, from runs that aren't among those timed here. Free molecules and solids were relaxed in rev-vdW-DF2 too, in cells and meshes of their own, and each method has one cutoff for them and the slab. Atoms count as bonded within 1.22 times the sum of their covalent radii plus 0.1 Å, and hollows of different stacking aren't told apart.", "search": "The learned potential PET-MAD began 18 scans and 40 guesses with the bonds half made, and refined the lowest, which it also tried at 24 other places. Another learned potential climbed from 32 copies of the lowest tops. DFT tried 3 of the lowest paths, and a lower one may exist. Moves between sites and conformers are taken to be faster than the step. One calculator jumped between all these structures, which is the likely cause of any warning on its trajectory's energy.", "known_errors": ["Against 15 barriers of small molecules on Ru, Rh, Ir and NiAl, derived from measurements (three are those of functionals that match molecular beams, one of them RPBE), the mean absolute error was 0.41 eV (46% of the mean size) in rev-vdW-DF2, 0.50 (55%) in r²SCAN+rVV10, 0.35 (39%) in optB88-vdW and 0.16 (18%) in RPBE. On average rev-vdW-DF2 put the 7 from the gas 0.56 eV (77%) too low, the 5 splittings on the surface 0.29 eV (31%) too low and the 3 recombinations 0.28 eV (22%) too high. In rev-vdW-DF2, 29 differences between them of over 0.2 eV (0.87 on average) were 58% off, and 86% had the right sign. So rev-vdW-DF2 missed our pass mark (0.2 eV and 25%, with differences under 50% off and 85% right in sign). RPBE met it. Trends between faces are barely tested. No measured case had a halogen, a precursor or a large ligand, or was on Mo or a silicide.", "A random 162 steps were searched again on PET-MAD alone, about three times as hard and from another seed. In rev-vdW-DF2 its top was over 0.1 eV lower (about 14% of a typical barrier) in 24, and that much higher in 11. Only 10 of the lower ones were converged saddles that lead to the products, and those were at most 0.5 eV lower.", "As a test of the program alone, VASP made r²SCAN+rVV10 single points on the same structures for 1099 steps of smaller fragments without spin. Its barriers differed from our DFT code's by a mean 0.004 eV (0.6% of their mean size), and by at most 0.03."], "outcome": "The top is a saddle that was converged on DFT's forces, with a negative curvature along its mode. DFT relaxations from its two sides gave the structures before and after it. Those could stop at 0.05 eV/Å, so either may be a shelf and no true minimum. The saddle's mode hardly changes the reacting P–F distance, so it's mainly another motion, such as a turn, a slide or an approach to the slab.", "top_above_the_reactants_eV": {"rev-vdW-DF2": 0.69, "r²SCAN+rVV10": 0.59, "optB88-vdW": 0.74, "RPBE": 1.16, "range": "0.57 eV, 72% of their mean size (0.15 eV without RPBE)"}, "top_above_the_free_molecule_eV": {"rev-vdW-DF2": 0.39, "r²SCAN+rVV10": 0.13, "optB88-vdW": 0.36, "RPBE": 1.36, "range": "1.23 eV, 220% of their mean size (0.26 eV without RPBE)", "signs": "agree"}, "reaction_energy_eV": {"rev-vdW-DF2": 0.19, "r²SCAN+rVV10": 0.03, "optB88-vdW": 0.26, "RPBE": 0.58, "range": "0.55 eV, 208% of their mean size (0.23 eV without RPBE)", "signs": "too near zero to tell"}, "rates": {"about": "By transition-state theory, at kT/h over the highest in free energy of the top and the two sides, with no tunnelling, diffusion or count of equivalent paths. Where two fragments meet, a constant is per site, and is to be multiplied by both coverages. The adsorbate's atoms vibrate harmonically on a rigid slab, with imaginary modes and those under 50 cm⁻¹ raised to that, which understates the entropy of what is loosely bound.", "°C": [200, 300, 400], "forward": {"rev-vdW-DF2_zero_point_change_to_the_top_eV": -0.04, "rev-vdW-DF2_prefactor_over_the_top_at_300_°C_per_s": "7.8e+10", "log10_rate_constant_per_s": {"rev-vdW-DF2": [4.0, 5.2, 6.1], "r²SCAN+rVV10": [5.0, 6.0, 6.7], "optB88-vdW": [3.5, 4.8, 5.7], "RPBE": [-1.0, 1.0, 2.5], "range": [6.0, 5.0, 4.2], "range_without_RPBE": [1.5, 1.2, 1.0]}}, "backward": {"rev-vdW-DF2_zero_point_change_to_the_top_eV": 0.01, "rev-vdW-DF2_prefactor_over_the_top_at_300_°C_per_s": "6.7e+11", "log10_rate_constant_per_s": {"rev-vdW-DF2": [6.4, 7.4, 8.0], "r²SCAN+rVV10": [5.7, 6.8, 7.5], "optB88-vdW": [6.7, 7.6, 8.2], "RPBE": [5.6, 6.6, 7.4], "range": [1.1, 1.0, 0.8], "range_without_RPBE": [1.0, 0.8, 0.7]}}, "from_the_gas": {"about": "Of an ideal gas that is trapped at every collision, and then either leaves or takes this step, on 15 sites a nm².", "collisions_per_site_and_s_at_10_Pa": [7900.0, 7200.0, 6600.0], "log10_chance_per_collision": {"rev-vdW-DF2": [-8.8, -7.9, -7.3], "r²SCAN+rVV10": [-6.0, -5.6, -5.3], "optB88-vdW": [-8.4, -7.6, -7.0], "RPBE": [-19.1, -16.4, -14.5], "range": [13.1, 10.8, 9.2], "range_without_RPBE": [2.8, 2.3, 2.0]}}}, "in_rev-vdW-DF2": {"apart": {"POF3*": "no bond to the slab", "F*": "F to 1 Pt", "PF2O*": "O to 1 Pt; P to 1 Pt"}, "along_the_path": {"before": {"eV_against_the_top_on_the_structures_mesh": -0.7, "parting_P2–F5_Å": 1.54, "bonded": "no bond to the slab"}, "top": {"eV_against_the_top_on_the_structures_mesh": 0.0, "parting_P2–F5_Å": 1.67, "bonded": "O to 1 Pt; P to 1 Pt"}, "after": {"eV_against_the_top_on_the_structures_mesh": -0.44, "parting_P2–F5_Å": 3.04, "bonded": "O to 1 Pt; P to 1 Pt; F to 1 Pt"}}, "at_the_top": {"bonds_to_the_slab_Å": {"O1–Pt(s)": [2.09], "P2–Pt(s)": [2.38]}, "own_bonds_Å": {"O1–P2": 1.56, "P2–F3": 1.67, "P2–F4": 1.58, "P2–F5": 1.67}, "bader_charge_e": -0.47, "bader_charges_e": {"O1": -1.24, "P2": 3.08, "F3": -0.77, "F4": -0.77, "F5": -0.77}, "work_function_eV": {"clean": 5.95, "with_it": 6.42}, "d_band_centre_of_the_bonded_atoms_when_clean_eV": -2.18, "largest_move_of_a_slab_atom_Å": 0.19, "wavenumbers_cm-1": "66i 46 74 93 178 199 285 367 434 473 511 569 657 798 926", "structure_Å": "O1 0.00 0.00 2.13; P2 1.42 -0.59 2.38; F3 2.39 0.76 2.45; F4 1.59 -0.66 3.95; F5 1.13 -2.23 2.45; Pt(s) -0.33 0.18 0.08; Pt(s) 2.27 -0.95 0.18"}}, "notes": ["In RPBE the reactant lies above the free molecule at this structure, so that method's rates here mean little.", "No barrier was sought between the gas and its adsorbed state."], "run_times": ["a search for a fragment's poses with the learned potential PET-MAD (81 atoms): 448 s on 16 vCPUs (AMD EPYC).", "a search for a step's saddles with the learned potential PET-MAD (81 atoms): 1,531 s on 16 vCPUs (Intel Xeon).", "rev-vdW-DF2 search for a saddle and its ends in our DFT code, with the learned potential PET-MAD choosing the steps (81 atoms): 1,360 s on 16 vCPUs (Intel Xeon).", "rev-vdW-DF2 relaxation of a slab in our DFT code (76 atoms): 85 s on 16 vCPUs (Intel Xeon).", "rev-vdW-DF2 single point on a slab in our DFT code, with a search for lower electronic states, 3 runs (76 to 81 atoms): 26 to 482 s each on 16 vCPUs (AMD EPYC, Intel Xeon).", "r²SCAN+rVV10 single point on a slab in our DFT code, with a search for lower electronic states, 2 runs (76 to 81 atoms): 201 to 458 s each on 16 vCPUs (AMD EPYC, Intel Xeon).", "optB88-vdW single point on a slab in our DFT code, with a search for lower electronic states, 2 runs (76 to 81 atoms): 106 to 127 s each on 16 vCPUs (AMD EPYC).", "RPBE single point on a slab in our DFT code, with a search for lower electronic states, 2 runs (76 to 81 atoms): 88 to 251 s each on 16 vCPUs (Intel Xeon).", "searches for saddles and their ends with a learned potential, and not DFT (81 atoms): 14 s on one shared H100.", "rev-vdW-DF2 force constants of an adsorbate by finite differences in our DFT code (81 atoms): 3,780 s on 16 vCPUs (Intel Xeon)."]}